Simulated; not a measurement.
{"formula": "PbWO4", "space_group": "I4_1/a", "property": "band gap under pressure", "method": {"name": "r²SCAN, from cells of slightly less and more volume with the shape and atoms relaxed, at 0 K", "program": "dft", "known_error": "In our tests of r²SCAN on nine mostly stiff crystals without moments, the gap's dE/d ln V was on average 1.0 eV from the measured one and its dE/dP 7 meV per GPa, though a soft crystal's error per GPa can be many times that."}, "notes": ["The slopes leave out spin–orbit coupling, which can change them.", "The remaining notes are on the crystal's structure and ground state.", "In a wide-gap oxide of Ti, V, Nb, Ta, Mo or W, the gap in r²SCAN is typically 0 to 15% below the measured edge of absorption, by our tests.", "With spin–orbit coupling a gap in r²SCAN is usually too narrow, so it needn't be nearer the real one than the gap without."], "values": {"gap_slope_with_pressure_meV_per_GPa": -64.2, "gap_slope_with_log_volume_eV": 4.87, "least_direct_gap_slope_with_log_volume_eV": 4.21, "hydrostatic_bulk_modulus_GPa": 75.9}, "measured": ["The measured slope of the gap with pressure is −62 meV/GPa, at room temperature, by optical absorption, on a single crystal (Lacomba-Perales et al., arXiv:1107.3014, 2011).", "The measured bulk modulus is 64 GPa, on a single crystal (quoted by Errandonea et al., arXiv:cond-mat/0504133, 2005).", "Crystals usually soften as they warm, so a modulus that is measured at room temperature tends to lie below the true one at 0 K.", "Measured: bulk modulus 64 GPa (scheelite, 298 K, isothermal, K' fixed at 4, high-pressure X-ray diffraction).", "Measured: bulk modulus 66 GPa (powder, equation of state fitted to measured pressure-volume data).", "Measured: bulk modulus 64 GPa (single crystal, high-pressure single-crystal X-ray diffraction).", "Measured: pressure slope of the gap -62 meV/GPa (at room temperature, by optical absorption, on a single crystal).", "Measured: pressure slope of the gap -62 meV/GPa (scheelite, direct gap)."], "structure": {"origin_choice": 2, "cell": {"a": 5.481, "c": 12.03}, "sites": [["Pb", "4a", 0, 0.25, 0.125], ["W", "4b", 0, 0.25, 0.625], ["O", "16f", 0.1412, 0.0182, 0.7073]], "relaxed_in": "r²SCAN", "starting_structure": "a measured one from the Crystallography Open Database"}, "ground_state": {"method": "r²SCAN", "program": "dft", "energy_above_hull_meV_per_atom": 0, "band_gap_eV": 3.66, "band_gap_with_spin_orbit_eV": 3.41, "magnetic_order": "none"}, "notes_on_the_results": {"notes": ["With 2% less and more volume (steps of 0.02 in ln V), and the shape and atoms relaxed, the pressure changes by +1.59 and −1.44 GPa, which is a bulk modulus of 75.9 GPa. Each 1% of volume changes a by 0.27% and c by 0.45%.", "The r²SCAN gap changes by −102 meV when squeezed and by +93 meV when stretched, so dE/d ln V is 4.87 eV and dE/dP is −64.2 meV per GPa.", "The least direct gap changes by −88 meV when squeezed and by +80 meV when stretched, so its dE/d ln V is 4.21 eV and its dE/dP is −55.5 meV per GPa."]}, "run_times": {"this_property": ["r²SCAN relaxation in a fixed cell, 3 runs (12 atoms, 200 k-points): from 7 s (1 step) to 42 s (4 steps) on 4 vCPUs, summing to 66 s.", "r²SCAN relaxation in a fixed cell, 2 runs (12 atoms, 200 k-points): 5 s (2 steps) and 6 s (1 step) on 16 vCPUs (Intel Xeon).", "r²SCAN single point with band energies, 3 runs (12 atoms, bands at 29 k-points): from 8 s (75 k-points) to 9 s (4×4×4 k-mesh) on 4 vCPUs (Intel Xeon), summing to 25 s.", "Together these used 9.0 vCPU-minutes."]}}